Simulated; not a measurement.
{"material": "amorphous SiO₂/largely crystalline HfO₂ with an oxide layer of 75% Ti and 25% Dy", "family": "dipole layers between amorphous silica and largely crystalline hafnia", "design": {"dopant": "Dy", "codopant": "Ti", "share": 75}, "added_cations_1e14_per_cm2": {"Dy": 1.81, "Ti": 5.44}, "method": "Learned potentials made this structure. NEP89 quenched the two films, and PET-MAD relaxed them, and then, with every mass set to 25 u, melted the middle of the stack at 5000 K, held it at 3200 K for 4.5 ps, cooled it to 1400 K in 9 ps and then to 100 K, and relaxed it. r²SCAN in our DFT code at 500 eV (PAW, Γ point, dipole correction) then relaxed it for up to 12 steps, towards 0.12 eV/Å. Atoms tagged 0 stayed where the potentials put them, and those tagged 2 moved as one body. The undoped stacks' and crystalline oxides' values were calculated beforehand in our DFT code, with the same PAW files. A threshold shift is the vacuum step of a blank, which is the same stack with a layer of HfO₂, less this stack's. The learned potential is poor for open 4f shells, so it melted Y in place of Dy, and only the DFT relaxation tells the two apart. There Dy is trivalent, with its 4f electrons held in the core, so their levels are left out of the gap.", "check_against_measurements": "This method missed its check: for six elements, differences between mean shifts were 0.32 V off, where 0.25 was allowed and predicting no change gives 0.44. That supports a large change's direction, and not its size. The other quantities are unchecked. Measured with Dy alone, in other stacks: about −0.25 V from a 1 nm cap, of which an unknown share reached the interface (Van Elshocht et al., Journal of Vacuum Science and Technology B 27, 209, 2009). Measured with Ti alone, in other stacks: about +0.25 V for 1 nm of its oxide (Maeng et al., Applied Physics Letters 96, 082905, 2010).", "limits": "There is no silicon channel, gate metal or fixed charge, and the layer was put at the interface by hand. The potentials have no explicit long-range electrostatics. PET-MAD's energies favour large dipoles more than r²SCAN's do, so it probably exaggerates differences between layers. The slab's free faces can set its gap. The melt's height is fixed by an assumed volume for each oxide, which the added thickness mostly repeats.", "note": "This is one small glass. Its step scatters from glass to glass by 0.6 to 1.2 V, depending on the layer, so only the mean of many is a prediction. A state's shares are as our DFT code divides it among the atoms, and another division would give other shares.", "caution": "Some of these results are doubtful; see the notes after them.", "zero_of_the_shifts": "The blank only adds HfO₂ to HfO₂, which should shift nothing, yet its vacuum step lies 0.26 ± 0.05 V from that of the stack with no layer, for an unknown cause. So the zero of these shifts is unsure by about that much, and those from the blank were mostly more negative than the measured ones. This layer's mean shift is negative from the blank and positive from the stack with no layer, so the calculation doesn't show which way it moves a threshold.", "threshold_shift_of_all_cells_V": {"mean": -0.011, "standard_error": 0.064, "cells": 127, "mean_from_the_stack_with_no_layer": 0.257}, "r2SCAN": {"vacuum_step_hafnia_less_silica_eV": -1.618, "slab_gap_eV": 3.123, "highest_filled_state_shares": {"Si": 0.0, "O": 0.95, "Hf": 0.04, "Dy": 0.0, "Ti": 0.0}, "lowest_empty_state_shares": {"Si": 0.0, "O": 0.21, "Hf": 0.03, "Dy": 0.01, "Ti": 0.75}, "threshold_shift_V": -0.315, "largest_force_left_eV_per_angstrom": 0.067, "dopants": {"Dy": {"effective_coordination_number": 4.86, "oxygen_bond_angstrom": 2.245, "share_of_its_oxygens_on_Si": 0.27, "share_of_its_oxygens_on_Hf": 0.36}, "Ti": {"effective_coordination_number": 4.14, "oxygen_bond_angstrom": 1.854, "share_of_its_oxygens_on_Si": 0.1, "share_of_its_oxygens_on_Hf": 0.67}}, "Si_O_Si_bridges": 46, "oxygens_on_one_Si": 4, "O_O_bonds": 0}, "structure_from_the_learned_potentials": {"cell_angstrom": [10.5, 10.5, 29.0], "elements": "Si O O O O Si Si O O O Si O Si O O Si Si O Si Si O O O O O O O Si O O Si O O O O O O O Si O Si Si O O Si O Si O O O O Si O O O O Si O O O Si O O Si O O Si O O Si Si Si O Hf Hf O O O O O O O O Hf O Hf O O O O O Hf O Hf O Hf O O O O O Hf Hf O O Hf Hf O O O O O Hf Hf O O O O Hf Hf O O O O Hf Hf O O O O Hf Hf O O Hf Hf O Hf Hf O O O Hf O O O O Dy Ti O O O Ti O O O Ti O Ti O Dy Ti O O O O Ti", "tags": "00000101101101110010101010110010110000110110010101101101111000011010010022122212111111222121212112212111221211122211112212211211122222211221221111111111111111111111111", "positions_angstrom": [[2.89, 8.423, 5.778], [7.888, 6.806, 6.126], [8.286, 2.009, 7.104], [9.665, 8.575, 5.63], [4.387, 8.602, 5.202], [10.313, 3.291, 12.52], [6.776, 9.222, 8.659], [4.192, 3.481, 9.706], [0.583, 4.686, 12.718], [8.072, 8.752, 7.796], [9.177, 10.426, 12.204], [0.005, 5.665, 10.345], [1.938, 3.24, 6.845], [7.164, 0.091, 9.374], [3.651, 2.201, 13.912], [8.945, 5.786, 9.939], [1.843, 8.073, 8.319], [3.144, 2.26, 6.365], [8.265, 7.594, 11.979], [1.388, 6.0, 6.32], [6.052, 2.086, 10.565], [4.971, 0.527, 5.613], [2.374, 9.433, 12.26], [1.742, 9.541, 5.421], [6.104, 8.177, 9.685], [8.966, 5.626, 8.314], [8.519, 7.289, 10.394], [7.9, 4.833, 12.591], [0.643, 9.047, 7.778], [0.4, 2.81, 6.541], [0.318, 1.553, 10.167], [2.182, 4.626, 6.082], [4.171, 7.712, 11.424], [8.818, 3.548, 13.054], [7.006, 9.18, 5.368], [5.868, 2.868, 6.057], [1.496, 6.551, 7.851], [10.315, 5.756, 6.022], [2.593, 8.123, 11.41], [7.981, 4.823, 10.899], [8.16, 8.385, 6.201], [6.553, 0.595, 10.783], [7.8, 0.584, 11.746], [10.125, 0.452, 6.15], [8.85, 5.644, 6.691], [1.953, 1.864, 10.354], [0.329, 9.528, 6.24], [2.109, 8.287, 9.862], [4.987, 1.571, 8.116], [10.188, 2.848, 10.935], [1.755, 6.875, 11.996], [9.874, 1.693, 7.122], [10.407, 0.327, 11.18], [5.385, 10.094, 11.306], [2.157, 7.042, 5.342], [6.704, 7.988, 12.213], [5.553, 8.46, 11.184], [2.29, 4.547, 10.839], [9.222, 8.831, 12.348], [5.635, 9.435, 7.532], [4.702, 1.822, 6.524], [6.578, 3.609, 8.418], [3.113, 8.473, 7.395], [1.153, 5.5, 11.458], [0.563, 2.209, 13.463], [1.97, 3.516, 8.43], [2.612, 3.327, 9.873], [10.328, 1.296, 8.607], [8.047, 4.34, 6.227], [5.48, 2.701, 9.193], [7.188, 3.207, 6.949], [5.518, 9.542, 5.919], [3.535, 2.161, 21.97], [0.034, 0.69, 23.363], [1.623, 7.543, 18.436], [7.03, 2.16, 21.974], [5.279, 4.648, 23.74], [5.285, 7.089, 23.79], [6.976, 0.864, 17.999], [5.286, 9.897, 23.736], [10.434, 8.866, 18.182], [5.434, 2.504, 16.286], [8.82, 8.922, 20.217], [3.624, 10.245, 19.723], [2.353, 2.782, 16.363], [10.368, 4.958, 19.696], [0.031, 4.688, 21.783], [0.029, 7.412, 21.977], [0.04, 9.94, 21.778], [1.89, 0.806, 19.945], [1.787, 9.895, 23.734], [5.302, 7.502, 18.258], [3.532, 4.689, 21.784], [3.454, 5.026, 19.727], [0.032, 2.163, 21.976], [7.029, 4.798, 19.58], [4.808, 7.932, 16.245], [3.533, 7.41, 21.98], [8.78, 4.648, 23.738], [8.62, 6.099, 19.434], [7.037, 7.408, 21.971], [1.887, 2.262, 18.463], [8.534, 7.063, 17.549], [8.808, 0.863, 19.661], [1.787, 1.836, 23.786], [3.535, 0.69, 23.361], [5.443, 2.183, 18.417], [8.778, 7.092, 23.798], [5.287, 8.741, 20.029], [3.636, 1.122, 18.048], [8.781, 3.655, 20.155], [3.539, 9.934, 21.779], [7.033, 5.942, 23.367], [8.781, 3.278, 22.265], [3.604, 3.744, 18.203], [1.691, 8.349, 16.377], [5.23, 6.04, 19.723], [3.485, 8.87, 18.186], [7.032, 0.692, 23.365], [8.782, 8.528, 22.262], [5.364, 3.488, 20.068], [1.78, 4.644, 23.738], [8.786, 9.901, 23.73], [7.099, 8.503, 18.153], [8.773, 1.866, 17.87], [1.782, 8.526, 22.262], [9.142, 0.509, 13.696], [1.798, 3.53, 20.103], [4.338, 4.927, 15.592], [5.28, 1.841, 23.793], [5.282, 3.28, 22.265], [5.286, 8.526, 22.264], [1.776, 7.087, 23.792], [7.033, 9.938, 21.782], [0.028, 5.94, 23.368], [7.138, 10.0, 19.622], [5.363, 0.766, 19.916], [1.783, 3.278, 22.263], [3.53, 5.94, 23.37], [1.664, 6.078, 19.895], [8.78, 1.841, 23.792], [7.034, 4.686, 21.783], [0.016, 10.227, 19.73], [7.207, 3.434, 18.035], [9.452, 2.937, 15.981], [3.577, 0.02, 15.29], [1.737, 8.76, 20.089], [6.514, 4.507, 15.725], [10.413, 9.409, 16.366], [0.121, 3.684, 18.112], [9.275, 8.183, 15.953], [3.225, 6.244, 17.893], [2.966, 4.727, 16.563], [0.035, 6.229, 17.87], [0.274, 1.098, 18.093], [6.648, 6.035, 17.602], [9.988, 1.384, 14.978], [6.649, 4.717, 13.568], [3.428, 8.996, 16.286], [0.849, 0.157, 15.143], [2.225, 0.662, 13.374], [10.274, 4.651, 16.482], [8.621, 6.301, 12.87], [1.318, 5.155, 15.756], [9.122, 0.407, 16.384], [8.675, 5.508, 16.182], [3.844, 1.893, 15.597]]}, "structure_after_r2SCAN": {"cell_angstrom": [10.5, 10.5, 29.0], "elements": "Si O O O O Si Si O O O Si O Si O O Si Si O Si Si O O O O O O O Si O O Si O O O O O O O Si O Si Si O O Si O Si O O O O Si O O O O Si O O O Si O O Si O O Si O O Si Si Si O Hf Hf O O O O O O O O Hf O Hf O O O O O Hf O Hf O Hf O O O O O Hf Hf O O Hf Hf O O O O O Hf Hf O O O O Hf Hf O O O O Hf Hf O O O O Hf Hf O O Hf Hf O Hf Hf O O O Hf O O O O Dy Ti O O O Ti O O O Ti O Ti O Dy Ti O O O O Ti", "tags": "00000101101101110010101010110010110000110110010101101101111000011010010022122212111111222121212112212111221211122211112212211211122222211221221111111111111111111111111", "positions_angstrom": [[2.89, 8.423, 5.778], [7.888, 6.806, 6.126], [8.286, 2.009, 7.104], [9.665, 8.575, 5.63], [4.387, 8.602, 5.202], [10.468, 3.306, 12.468], [6.776, 9.222, 8.659], [4.224, 3.486, 9.699], [0.669, 4.732, 12.699], [8.072, 8.752, 7.796], [9.268, 10.456, 12.199], [0.092, 5.716, 10.312], [1.938, 3.24, 6.845], [7.195, 0.068, 9.409], [4.118, 2.248, 13.773], [9.026, 5.812, 9.922], [1.843, 8.073, 8.319], [3.144, 2.26, 6.365], [8.341, 7.597, 11.969], [1.388, 6.0, 6.32], [6.069, 2.063, 10.566], [4.971, 0.527, 5.613], [2.458, 9.491, 12.228], [1.742, 9.541, 5.421], [6.125, 8.175, 9.694], [8.966, 5.626, 8.314], [8.576, 7.305, 10.382], [8.067, 4.823, 12.546], [0.643, 9.047, 7.778], [0.4, 2.81, 6.541], [0.375, 1.556, 10.139], [2.182, 4.626, 6.082], [4.218, 7.73, 11.442], [8.983, 3.536, 13.042], [7.006, 9.18, 5.368], [5.868, 2.868, 6.057], [1.496, 6.551, 7.851], [10.315, 5.756, 6.022], [2.649, 8.165, 11.397], [8.11, 4.807, 10.872], [8.16, 8.385, 6.201], [6.629, 0.597, 10.826], [7.883, 0.641, 11.784], [10.125, 0.452, 6.15], [8.85, 5.644, 6.691], [2.021, 1.856, 10.334], [0.329, 9.528, 6.24], [2.15, 8.308, 9.853], [4.987, 1.571, 8.116], [10.29, 2.882, 10.889], [1.814, 6.92, 11.991], [9.874, 1.693, 7.122], [10.449, 0.329, 11.123], [5.485, 10.08, 11.381], [2.157, 7.042, 5.342], [6.768, 7.928, 12.217], [5.62, 8.445, 11.208], [2.348, 4.568, 10.823], [9.252, 8.863, 12.338], [5.635, 9.435, 7.532], [4.702, 1.822, 6.524], [6.578, 3.609, 8.418], [3.113, 8.473, 7.395], [1.228, 5.546, 11.436], [0.829, 2.234, 13.324], [1.97, 3.516, 8.43], [2.647, 3.34, 9.857], [10.328, 1.296, 8.607], [8.047, 4.34, 6.227], [5.501, 2.686, 9.197], [7.188, 3.207, 6.949], [5.518, 9.542, 5.919], [4.088, 2.261, 21.81], [0.587, 0.791, 23.203], [2.151, 7.633, 18.276], [7.583, 2.261, 21.815], [5.832, 4.748, 23.58], [5.838, 7.19, 23.631], [7.523, 0.959, 17.872], [5.839, 9.998, 23.576], [11.026, 9.007, 18.013], [5.934, 2.56, 16.157], [9.379, 9.0, 20.042], [4.158, 10.317, 19.55], [2.875, 2.832, 16.23], [10.904, 5.068, 19.534], [0.584, 4.789, 21.623], [0.582, 7.512, 21.818], [0.593, 10.04, 21.619], [2.447, 0.906, 19.813], [2.34, 9.995, 23.574], [5.82, 7.59, 18.095], [4.085, 4.79, 21.625], [3.978, 5.13, 19.577], [0.585, 2.264, 21.817], [7.545, 4.894, 19.434], [5.359, 7.994, 16.076], [4.086, 7.51, 21.82], [9.333, 4.748, 23.579], [9.137, 6.182, 19.29], [7.59, 7.508, 21.812], [2.437, 2.357, 18.338], [9.029, 7.123, 17.403], [9.334, 0.943, 19.558], [2.34, 1.937, 23.627], [4.088, 0.791, 23.202], [5.973, 2.25, 18.284], [9.332, 7.193, 23.638], [5.807, 8.828, 19.859], [4.175, 1.208, 17.924], [9.333, 3.73, 19.972], [4.092, 10.035, 21.62], [7.586, 6.042, 23.207], [9.334, 3.378, 22.105], [4.14, 3.835, 18.064], [2.194, 8.364, 16.187], [5.753, 6.139, 19.577], [3.998, 8.961, 17.976], [7.584, 0.793, 23.206], [9.335, 8.628, 22.103], [5.908, 3.579, 19.918], [2.333, 4.745, 23.579], [9.34, 10.001, 23.571], [7.621, 8.579, 17.999], [9.3, 1.991, 17.808], [2.335, 8.626, 22.103], [9.369, 0.542, 13.685], [2.344, 3.64, 19.956], [4.839, 5.024, 15.486], [5.833, 1.942, 23.633], [5.835, 3.38, 22.105], [5.838, 8.626, 22.104], [2.329, 7.187, 23.633], [7.586, 10.038, 21.622], [0.581, 6.041, 23.208], [7.684, 10.077, 19.467], [5.904, 0.844, 19.776], [2.336, 3.379, 22.103], [4.083, 6.04, 23.21], [2.187, 6.19, 19.744], [9.334, 1.941, 23.632], [7.587, 4.786, 21.624], [0.569, 10.338, 19.581], [7.72, 3.529, 17.891], [9.943, 2.988, 15.887], [3.999, 0.073, 15.153], [2.306, 8.861, 19.924], [6.99, 4.539, 15.66], [10.935, 9.432, 16.188], [0.696, 3.814, 17.953], [9.757, 8.234, 15.813], [3.748, 6.332, 17.748], [3.47, 4.797, 16.432], [0.546, 6.345, 17.717], [0.791, 1.26, 18.016], [7.15, 6.109, 17.469], [10.338, 1.403, 14.896], [6.833, 4.719, 13.525], [3.931, 9.004, 16.068], [1.266, 0.229, 14.968], [2.579, 0.8, 13.234], [10.787, 4.725, 16.32], [8.772, 6.302, 12.828], [1.828, 5.229, 15.602], [9.654, 0.445, 16.359], [9.172, 5.56, 16.059], [4.343, 1.938, 15.453]]}, "notes_on_the_results": {"known_limit": "Where our DFT code holds a lanthanide's 4f shell in the core, it uses pslibrary's PAW files with an added f projector. That projector was set by agreement with VASP, so a repeat in VASP isn't wholly independent. "}, "run_times": ["melt and quench of 2 cells with the learned potential PET-MAD, 64 runs (167 atoms): 2,048 to 5,146 s each on 4 vCPUs (AMD EPYC, Intel Xeon).", "r²SCAN relaxation in our DFT code, 127 runs (167 atoms): 100 to 1,174 s each on 16 vCPUs (AMD EPYC, Intel Xeon).", "HSE06 single point in our DFT code, 4 runs (167 atoms): 507 to 1,115 s each on 16 vCPUs (AMD EPYC, Intel Xeon)."]}